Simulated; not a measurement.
{"formula": "La5Pb3As", "space_group": "P6_3/mcm", "property": "band gap", "method": {"name": "HSE06, without phonons or spin–orbit coupling, but for the values that name the coupling", "program": "dft", "known_error": "In our tests HSE06 closed several narrow gaps, of up to 0.3 eV, and an optical one of 0.75 eV. A zero can also be false where the real crystal has a lower symmetry."}, "caution": "The crystal's structure or ground state is in some doubt; see the notes after the results.", "values": {"band_gap_eV": 0.0, "band_gap_with_spin_orbit_eV": 0.0}, "structure": {"cell": {"a": 9.68, "c": 7.417}, "sites": [["La", "4d", "1/3", "2/3", 0], ["La", "6g", 0.2415, 0, 0.25], ["Pb", "6g", 0.5988, 0, 0.25], ["As", "2b", 0, 0, 0]], "relaxed_in": "r²SCAN", "starting_structure": "a calculated one from the Materials Project"}, "ground_state": {"method": "r²SCAN", "program": "dft", "energy_above_hull_meV_per_atom": 16, "band_gap_eV": 0.0, "band_gap_with_spin_orbit_eV": 0.0, "magnetic_order": "none"}, "notes_on_the_results": {"notes": ["The valence and conduction bands overlap, by at least 0.07 eV.", "When HSE06 is made self-consistent with spin–orbit coupling, any gap is still under 0.05 eV.", "The remaining notes are on the crystal's structure and ground state.", "The ground state's bands, in r²SCAN, touch or overlap only slightly, and that functional can close a real gap.", "Spin–orbit coupling takes the ground state's density of states at the Fermi level from 0.15 to 0.18 per eV per atom."]}, "run_times": {"this_property": ["HSE06 single point with band energies (18 atoms, 36 k-points, bands at 5 k-points): 62 s on 32 vCPUs (AMD EPYC).", "HSE06+SOC single point with band energies (18 atoms, 36 k-points, bands at 2 k-points): 20 min on 8 vCPUs (AMD EPYC).", "Together these used 3.2 vCPU-hours."]}}